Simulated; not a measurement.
{"formula": "ZnSiSb2", "space_group": "I-42d", "property": "point defect", "of": {"defect": "Fe on Zn's site"}, "method": {"name": "r²SCAN+rVV10 supercell at one k-point, searched from several starting structures in PBEsol, corrected for its size, and set against HSE06's band edges", "program": "VASP 6.6.1, with our DFT code for the band edges and the permittivity, and pydefect 0.10.1 for the correction", "known_error": "Twenty-nine levels of Ti to Cu, nearly all in tetrahedral semiconductors, were 0.2 eV from measured ones on average, but both in gaps of over 3.5 eV were 0.8 too high; formation energies were 0.5 eV off for Schottky and Frenkel pairs, nearly all in halides, and a like calculation of neutral oxygen vacancies was 0.8 eV off."}, "notes": ["Charges from +2 to −4 were calculated, in a supercell of 48 atoms whose images lie 11.2 Å apart. There, at one mean-value k-point, away from Γ, VASP relaxed 36 defect structures with PBEsol, and then, with r²SCAN+rVV10, the best at each charge that the defect held. A relaxation stops, often at its first step in the second functional, once it is predicted to gain under 4 meV more in the first or 8 meV in the second, and that gain is counted. One that runs out of steps may have up to 50 meV left. The size correction (after Kumagai and Oba) uses a static permittivity of 14.8 to 15.1 by axis.", "Where Fe has a partly filled d or f shell, its levels are less sure, since r²SCAN misplaces such a shell.", "An electron that might trap itself beside it wasn't sought. Only the nearest neighbours are listed, so longer bonds may be left out.", "The remaining notes are on the crystal's structure and ground state.", "Without spin–orbit coupling, a narrow gap in r²SCAN+rVV10 of a compound of Sb, Te, Hg or Tl can be too wide as well as too narrow.", "With spin–orbit coupling a gap in r²SCAN+rVV10 is usually too narrow, so it needn't be nearer the real one than the gap without."], "caution": "Some of these results are doubtful; see the notes after them.", "structure": {"cell": {"a": 6.038, "c": 11.898}, "sites": [["Zn", "4a", 0, 0, 0], ["Si", "4b", 0, 0, 0.5], ["Sb", "8d", 0.2541, 0.25, 0.125]], "relaxed_in": "r²SCAN+rVV10", "starting_structure": "a calculated one from the Alexandria database"}, "values": {"host_band_gap_eV": 1.18, "stable_charges": [0, -1], "transition_levels": [{"charges": "0/-1", "above_valence_band_eV": 0.46, "below_conduction_band_eV": 0.71}], "formation_energy_with_fermi_level_at_valence_band_top_eV": {"+1": 2.23, "0": 2.08, "-1": 2.54, "-2": 4.05}, "formation_energy_with_fermi_level_in_mid_gap_eV": 1.96, "growth_for_these_energies": {"favours_the_defect": "most", "chemical_potentials_from_elements_at_0_K_eV": {"Fe": -0.92, "Zn": -0.17}, "in_equilibrium_with": ["the phases into which the crystal would decompose, in its place", "elemental Sb", "elemental Si", "solid ZnSb₂ (structure by analogy)", "solid FeSi₂ from the Materials Project"]}, "unpaired_electrons": {"0": 4, "-1": 3}, "capture_of_a_carrier": {"charge_before": 0, "captures": "electron", "zero_phonon_line_eV": 0.71, "relaxation_energy_eV": 0.09, "mean_phonon_energy_meV": null, "huang_rhys_factor": null, "classical_barrier_to_nonradiative_capture_eV": null, "emission_peak_if_radiative_eV": 0.62, "emission_width_at_300_K_eV": 0.16}}, "ground_state": {"method": "r²SCAN+rVV10", "program": "our DFT code", "energy_above_hull_meV_per_atom": 40, "magnetic_order": "none"}, "notes_on_the_results": {"notes": ["Aligned by the mean electrostatic potential, HSE06's valence-band top lies 0.19 eV below r²SCAN+rVV10's, and its conduction-band bottom 0.16 eV above r²SCAN+rVV10's, whose gap is 0.83 eV with the supercell's settings. These values leave out spin–orbit coupling, which narrows the ground state's gap by 0.19 eV. Unless it is said below, a deep level stays put while those edges move, so its depth changes by that edge's shift.", "No positive state was found to be stable in the gap (though the crossing (+1/0) lies only 0.15 eV inside the valence band).", "At a charge of 0, with four unpaired electrons and 93% of the atoms' spin on one Fe, it has 4 Sb at 2.59 Å, where Zn had 4 Sb at 2.62 Å. At a charge of −1, with three unpaired electrons and 94% of the atoms' spin on one Fe, it has 4 Sb at 2.54 Å, where Zn had 4 Sb at 2.62 Å.", "These energies put the crystal 40 meV per atom above its competing phases of other formulas, so it is taken as level with them, which narrows the chemical potentials' range or fixes them.", "At a charge of 0 the defect can capture an electron from the conduction-band bottom, which frees 0.71 eV. The atoms then move, by 1.5 amu^½ Å in mass-weighted distance, and give 0.09 eV to phonons, so the emission peaks at 0.62 eV. They relax too little within the cell for the phonons' energy to be told from noise, but by a classical estimate the band is 0.16 eV wide at half its height at 300 K. As it came, that energy is 22 meV, for a Huang–Rhys factor of 4.0, which is only for information. The two states' parabolas cross 1.1 eV up, which is the classical barrier to capture without light. Any error in HSE06's gap passes into these energies. This isn't the light of a transition within Fe's own d or f shells, which wasn't calculated. With so little relaxation the barrier can't be told from noise either. In our tests in GaN, this method's emission peaks were 0.15 to 0.9 eV too low.", "With the Fermi level at the valence-band top, the formation energy is 3.25 eV at a charge of +2, 5.90 eV at −3 and 7.97 eV at −4. By these runs those charges are never stable, and in a larger cell the defect may not keep them."]}, "run_times": {"this_property": ["Our DFT code, r²SCAN single point, 2 runs (8 atoms): 7 s (75 k-points) and 12 s (200 k-points) on 4 vCPUs (AMD EPYC).", "Our DFT code, r²SCAN single point with band energies, 2 runs (8 atoms, 5×5×5 k-mesh): 12 s (bands at 24 k-points) and 17 s (bands at 70 k-points) on 4 vCPUs (AMD EPYC).", "Our DFT code, HSE06 single point with band energies (8 atoms, 75 k-points, bands at 5 k-points): 73 s on 16 vCPUs (Intel Xeon).", "Our DFT code, r²SCAN single point with band energies (8 atoms, 5×5×5 k-mesh, bands at 4 k-points): 13 s on 4 vCPUs (Intel Xeon).", "Our DFT code, r²SCAN DFPT Γ-point phonons, permittivity and Born charges with their ground state (8 atoms, 5×5×5 k-mesh, 9×9×9 k-mesh for the density and further k-points of its own for the field's response): 2.8 min on 16 vCPUs (Intel Xeon).", "pydefect, finite-size charge corrections, 42 runs: 1 to 3 s each on 4 vCPUs, summing to 1.8 min.", "Its runs, timed or not, include those on the perfect crystal, and any on an element, but not those behind its hull of competing phases."]}}